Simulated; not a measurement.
{"formula": "Fe2O(SO4)2", "space_group": "C2/m", "property": "magnetic ground state among collinear orders", "method": {"name": "r²SCAN+U (U = 2.5 eV on Fe)", "program": "dft", "known_error": "On oxides and halides with a U in our tests, it told rightly whether a magnet has a net moment or is an antiferromagnet in 158 of 184, missed measured ordered moments by 0.3 μB on average, and gave an order to 10 of 11 that really have none."}, "notes": ["The moments are spins alone, and a site's is that within a sphere whose radius is about 0.4 of its atom's shortest bond.", "A label such as Fe1 counts that element's sites, in the structure's order.", "In our tests on oxides, the gap in r²SCAN with a U missed measured ones by 0.5 eV on average, and was about as often too wide as too narrow."], "caution": "Some of these results are doubtful; see the notes after them.", "structure": {"cell": {"a": 12.898, "b": 6.359, "c": 10.021, "beta": 130.91}, "sites": [["Fe", "4i", 0.0517, 0, 0.4056], ["Fe", "4i", 0.3009, 0, 0.8549], ["S", "4i", 0.1644, 0, 0.0314], ["S", "4i", 0.3922, 0, 0.6266], ["O", "4i", 0.0328, 0, 0.85], ["O", "4i", 0.1239, 0, 0.6474], ["O", "4i", 0.2423, 0, 0.4843], ["O", "4i", 0.2805, 0, 0.0326], ["O", "4i", 0.427, 0, 0.8022], ["O", "8j", 0.0471, 0.3155, 0.3866], ["O", "8j", 0.1745, 0.1864, 0.1262]], "relaxed_in": "r²SCAN+U (U = 2.5 eV on Fe)", "starting_structure": "a calculated one from the Materials Cloud three-dimensional crystals database, as copied in the data set Massive Atomic Diversity"}, "values": {"magnetic_order": "antiferromagnetic", "kind_of_order_is_decided_in_this_method": true, "net_moment_μB_per_formula_unit": 0.0, "site_moments_μB": {"Fe1": [3.98, -3.98], "Fe2": [3.81, -3.81], "O1": [0.04, -0.04], "O3": [0.05, -0.05], "O4": [0.06, -0.06], "O5": [0.05, -0.05], "O6": [0.04, -0.04], "O7": [0.05, -0.05]}, "list_of_orders": [{"order": "the ground state's order (spins opposed in none of the Fe1–Fe1 pairs at 2.99 Å, all of the Fe1–Fe2 pairs at 3.44 Å, all at 3.50 Å, all of the Fe2–Fe2 pairs at 3.85 Å and half at 5.03 Å)", "energy_meV_per_magnetic_atom": -144}, {"order": "spins opposed in none of the Fe1–Fe1 pairs at 2.99 Å, all of the Fe1–Fe2 pairs at 3.44 Å, all at 3.50 Å, none of the Fe2–Fe2 pairs at 3.85 Å and half at 5.03 Å", "energy_meV_per_magnetic_atom": -144}, {"order": "spins opposed in none of the Fe1–Fe1 pairs at 2.99 Å, all of the Fe1–Fe2 pairs at 3.44 Å, all at 3.50 Å, all of the Fe2–Fe2 pairs at 3.85 Å and all at 5.03 Å", "energy_meV_per_magnetic_atom": -135}, {"order": "spins opposed in all of the Fe1–Fe1 pairs at 2.99 Å, none of the Fe1–Fe2 pairs at 3.44 Å, all at 3.50 Å, all of the Fe2–Fe2 pairs at 3.85 Å and half at 5.03 Å", "energy_meV_per_magnetic_atom": -88}, {"order": "parallel spins", "energy_meV_per_magnetic_atom": 0}]}, "ground_state": {"method": "r²SCAN+U", "program": "dft", "energy_above_hull_meV_per_atom": 5}, "notes_on_the_results": {"notes": ["By their coarse meshes of k-points, the list's energies can be several meV off.", "Spins are parallel out to 2.94 Å, and opposed in all of the Fe1–Fe2 pairs at 3.41 Å and in all at 3.46 Å. The spins form alternating (110) layers, 1.6 to 2.1 Å apart.", "This is the lowest state found from 27 collinear starts. The list's distances and energies, per Fe, are from rougher runs with fewer k-points, on the structure relaxed from parallel spins. With the two compared states relaxed and with the full k-points, this state lies 151 meV per Fe below parallel spins. The list leaves out further states, from −135 up."]}}